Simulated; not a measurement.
{"material": "Ni₂Ga₃ on AlN(000-1)", "family": "contacts to nitride semiconductors", "design": {"semiconductor": "AlN", "face": "(000-1)", "contact": "Ni2Ga3"}, "name": "Ni₂Ga₃ on AlN(000-1)", "semiconductor": "AlN", "semiconductor_face": "(000-1)", "contact": "Ni2Ga3", "contact_structure": "relaxed from COD 7221118", "contact_space_group": "P-3m1", "spin": "none, so any magnetic order is left out", "terminating_element": null, "segregated_element": null, "method": "Periodic cells of alternating semiconductor and contact, each with two interfaces and its own orientation of the contact, which takes the strain. The learned potential PET-MAD chose each cell's endings and arrangement. Our DFT code then relaxed all but the semiconductor's middle in r²SCAN (PAW, 480 eV). A barrier joins r²SCAN's Fermi level to the bulk's HSE06 band edges through the electrostatic potential in that middle, with spin–orbit coupling in the valence edge. It is the named face's, and the interface energy is the mean of that face's and the opposite one's. The interface energy is against the bulk semiconductor and the strained contact, whose strain energy is the learned potential's, at the chemical potentials given, which are in the middle of any range that is left free, and against the pure element for any added atoms. That with no reservoir has each cell at the potentials that favour it least, of those that the two crystals allow. A relaxation has settled once its forces are under 0.12 eV/Å and the next step promises under 0.03 eV, or once they are under 0.35 eV/Å and two steps have gained under 0.03 eV.", "check_against_measurements": {"summary": "This method failed its comparison with measurements on such contacts. Against published electron barriers of 13 contacts on GaN and AlN, it was 1.16 eV off (root mean square), though studies of n-type and p-type layers differ by more than that among themselves. Within one study, the difference between two contacts was 1.00 eV off, which is worse than the 0.42 eV of predicting none. AlGaN₂, BN, most compounds and interface energies are unchecked. That comparison came before the search was made to favour stoichiometric faces, and a rerun of most of its cases was still worse than predicting none. The calculated gaps of GaN and AlN are 3.15 and 5.61 eV, against a measured 3.43 (Liu et al., MRS Proceedings) and 6.02 (Physical Review B 82, 075208, 2010). So these values are this method's, and aren't known to be a real contact's.", "properties": {}}, "notes": ["on this polar face the barrier is rough, as the potential's slope in the semiconductor's middle is followed in a straight line to the face", "every interface is clean and at 0 K; the search lets the outer 3 to 4 Å of each crystal mix, which for a reactive metal can take up most or all of the contact, as that may be only 11 Å thick", "the search is short and can miss the lowest arrangement, and the barriers have no image lowering or band bending", "the k-mesh is shifted to leave out the zone's centre, so states at a band's very edge aren't sampled; a negative barrier means that the Fermi level lies in the band, and its size is rough", "VASP supplied the band edges' small steps from the k-mesh to the true extrema, and the spin–orbit shift", "in choosing the cells, any more or less N than a stoichiometric face has was priced at whichever end of the semiconductor's range of chemical potentials favours it least", "the search could add or remove outer atoms, so the element that meets the contact needn't be the one that usually ends this face"], "electron_barrier_eV": 2.6, "hole_barrier_eV": 3.0, "hse06_band_gap_eV": 5.61, "interface_energy_J_per_m2": 2.31, "interface_energy_with_no_reservoir_J_per_m2": 2.43, "values_are": "means over the cells", "cells_without_a_result": 0, "barrier_standard_error_eV": 0.19, "barrier_standard_error_is": "from the 0.27 eV by which such a contact's cells usually scatter", "chemical_potentials_against_the_elements_eV": {"Al": -1.63, "N": -1.63, "Ni": -0.53, "Ga": -0.35}, "cells": [{"contact_face": "(0001)", "contact_strains_percent": [2.2, 2.2], "area_angstrom2": 58.5, "formula": "Al63Ga35N63Ni21", "electron_barrier_eV": 2.56, "hole_barrier_eV": 3.05, "interface_energy_J_per_m2": 2.26, "rough_electron_barrier_at_the_opposite_face_eV": 2.34, "k_mesh": [4, 4, 1], "largest_force_eV_per_angstrom": 0.024, "relaxation_settled": true, "thickest_mixed_layer_angstrom": 0.0, "contact_atoms": 56, "contact_atoms_over_3.6_angstrom_from_the_semiconductors": 40, "structure_from_the_learned_potential": {"lattice_angstrom": [[6.212, 5.38, 0.0], [-7.765, 2.69, 0.0], [0.783, 0.446, 36.39]], "species": ["Ga", "Ga", "Ga", "Ga", "Ga", "Ga", "Ga", "Ga", "Ni", "Ni", "Ni", "Ni", "Ga", "Ga", "Ga", "Ga", "Ni", "Al", "Al", "Al", "Al", "Al", "Al", "Al", "N", "N", "N", "N", "N", "N", "N", "Al", "Al", "Al", "Al", "Al", "Al", "Al", "N", "N", "N", "N", "N", "N", "N", "Al", "Al", "Al", "Al", "Al", "Al", "Al", "N", "N", "N", "N", "N", "N", "N", "Al", "Al", "Al", "Al", "Al", "Al", "Al", "N", "N", "N", "N", "N", "N", "N", "Al", "Al", "Al", "Al", "Al", "Al", "Al", "N", "N", "N", "N", "N", "N", "N", "Al", "Al", "Al", "Al", "Al", "Al", "Al", "N", "N", "N", "N", "N", "N", "N", "Al", "Al", "Al", "Al", "Al", "Al", "Al", "N", "N", "N", "N", "N", "N", "N", "Al", "Al", "Al", "Al", "Al", "Al", "Al", "N", "N", "N", "N", "N", "N", "N", "Al", "Al", "Al", "Al", "Al", "Al", "Al", "N", "N", "N", "N", "N", "N", "N", "Ga", "Ga", "Ga", "Ga", "Ga", "Ga", "Ga", "Ni", "Ni", "Ni", "Ni", "Ga", "Ga", "Ga", "Ga", "Ni", "Ni", "Ni", "Ni", "Ga", "Ga", "Ga", "Ga", "Ga", "Ga", "Ga", "Ga", "Ni", "Ni", "Ni", "Ni", "Ga", "Ga", "Ga", "Ga", "Ni", "Ni", "Ni", "Ni"], "cartesian_positions_angstrom": [[-1.56, 2.686, -15.392], [-2.299, 6.738, -15.362], [-5.453, 3.994, -15.351], [1.522, 5.408, -15.36], [3.098, 3.588, -14.128], [0.004, 0.892, -13.935], [-3.898, 2.232, -13.934], [-0.785, 4.942, -13.936], [-1.558, 2.69, -13.003], [-2.329, 6.764, -12.926], [-5.414, 4.012, -12.917], [1.509, 5.368, -12.919], [-3.096, 4.456, -12.648], [0.738, 3.139, -12.644], [3.89, 5.858, -12.646], [-0.008, 7.172, -12.561], [3.108, 3.589, -11.816], [-1.554, 2.69, -10.444], [0.077, 5.412, -10.292], [-4.724, 2.737, -10.29], [-1.56, 7.99, -10.287], [-3.069, 5.397, -10.156], [1.552, 2.648, -10.157], [3.074, 5.4, -10.153], [-0.008, 3.603, -9.724], [-3.116, 3.569, -9.721], [-1.532, 0.895, -9.721], [3.106, 3.586, -9.629], [-1.506, 6.237, -9.626], [1.565, 6.335, -9.624], [-6.267, 3.566, -9.622], [-0.016, 3.596, -7.77], [-3.106, 3.568, -7.768], [-1.537, 0.906, -7.768], [-1.534, 6.269, -7.712], [-6.227, 3.574, -7.71], [1.55, 6.296, -7.711], [3.106, 3.586, -7.692], [-1.552, 2.69, -7.196], [-3.102, 5.365, -7.192], [3.117, 5.389, -7.192], [1.539, 2.694, -7.191], [0.012, 5.372, -7.165], [-4.658, 2.703, -7.164], [6.2, 5.372, -7.165], [-4.655, 2.695, -5.253], [-3.102, 5.372, -5.262], [-1.552, 2.69, -5.272], [0.004, 5.374, -5.254], [-0.006, -0.001, -5.253], [1.545, 2.691, -5.262], [3.112, 5.386, -5.262], [-6.214, 3.588, -4.692], [3.106, 3.586, -4.704], [-3.101, 3.585, -4.688], [-1.553, 6.272, -4.692], [-1.554, 0.9, -4.689], [-0.003, 3.582, -4.688], [1.556, 6.277, -4.692], [-6.212, 3.586, -2.781], [3.106, 3.586, -2.781], [-3.106, 3.586, -2.781], [-1.553, 6.276, -2.781], [-1.553, 0.897, -2.781], [0.0, 3.586, -2.781], [1.553, 6.276, -2.781], [-4.659, 2.69, -2.193], [-3.106, 5.38, -2.193], [-1.553, 2.69, -2.193], [0.0, 5.38, -2.193], [0.0, 0.0, -2.193], [1.553, 2.69, -2.193], [3.106, 5.38, -2.193], [-4.659, 2.69, -0.294], [-3.106, 5.38, -0.294], [-1.553, 2.69, -0.294], [0.0, 5.38, -0.294], [0.0, 0.0, -0.294], [1.553, 2.69, -0.294], [3.106, 5.38, -0.294], [-6.212, 3.586, 0.294], [3.106, 3.586, 0.294], [-3.106, 3.586, 0.294], [-1.553, 6.276, 0.294], [-1.553, 0.897, 0.294], [0.0, 3.586, 0.294], [1.553, 6.276, 0.294], [-6.212, 3.586, 2.193], [3.106, 3.586, 2.193], [-3.106, 3.586, 2.193], [-1.553, 6.276, 2.193], [-1.553, 0.897, 2.193], [0.0, 3.586, 2.193], [1.553, 6.276, 2.193], [-4.659, 2.69, 2.781], [-3.106, 5.38, 2.781], [-1.553, 2.69, 2.781], [0.0, 5.38, 2.781], [0.0, 0.0, 2.781], [1.553, 2.69, 2.781], [3.106, 5.38, 2.781], [-4.656, 2.691, 4.672], [-3.106, 5.38, 4.672], [-1.552, 2.689, 4.673], [0.001, 5.38, 4.686], [0.001, 0.0, 4.673], [1.554, 2.688, 4.672], [3.107, 5.379, 4.673], [-6.21, 3.585, 5.28], [3.105, 3.585, 5.281], [-3.106, 3.588, 5.281], [-1.562, 6.28, 5.279], [-1.553, 0.896, 5.277], [0.001, 3.576, 5.279], [1.561, 6.282, 5.279], [-1.553, 0.896, 7.162], [1.566, 6.285, 7.168], [0.002, 3.571, 7.167], [-1.566, 6.283, 7.168], [3.106, 3.581, 7.167], [-6.208, 3.59, 7.168], [-3.111, 3.587, 7.167], [0.0, 5.379, 7.701], [3.118, 5.37, 7.787], [0.001, 0.016, 7.786], [-1.566, 2.683, 7.785], [-3.118, 5.37, 7.799], [-4.661, 2.704, 7.801], [1.567, 2.683, 7.802], [0.001, 5.379, 9.548], [3.125, 5.376, 9.672], [-0.005, 0.017, 9.672], [-1.564, 2.675, 9.67], [-3.117, 5.365, 9.69], [-4.663, 2.708, 9.694], [1.574, 2.685, 9.694], [-1.552, 6.27, 10.149], [1.548, 6.278, 10.154], [0.005, 3.587, 10.151], [-1.552, 0.896, 10.324], [-3.1, 3.567, 10.351], [-6.23, 3.591, 10.356], [3.122, 3.599, 10.355], [-1.294, 6.153, 12.06], [-0.035, 3.874, 12.061], [1.31, 6.101, 12.063], [-1.554, 0.895, 12.317], [-3.015, 3.524, 12.352], [-6.322, 3.557, 12.359], [3.146, 3.695, 12.36], [2.674, 5.698, 13.788], [-1.615, 7.535, 13.787], [-1.056, 2.895, 13.789], [-4.656, 4.479, 13.791], [1.453, 3.55, 14.454], [-5.352, 2.168, 14.456], [-2.306, 5.027, 14.473], [-1.554, 0.893, 15.02], [0.003, 5.379, 15.173], [3.878, 3.987, 15.188], [-3.139, 2.714, 15.197], [0.82, 1.36, 15.197], [-0.762, 3.212, 16.197], [-4.661, 4.476, 16.205], [2.258, 5.794, 16.199], [-1.486, 7.123, 16.199], [0.003, 5.376, 17.585], [3.892, 4.011, 17.555], [-3.124, 2.691, 17.574], [0.793, 1.356, 17.575], [-0.776, 3.142, 18.603], [-4.657, 4.482, 18.633], [2.328, 5.82, 18.612], [-1.545, 7.168, 18.612], [-2.324, 4.926, 19.318], [1.551, 3.579, 19.317], [-5.433, 2.24, 19.299], [-1.551, 0.9, 19.287], [0.01, 5.385, 19.976], [3.887, 4.038, 19.927], [-3.112, 2.686, 19.971], [0.777, 1.332, 19.972]]}, "structure_relaxed_in_r2scan": {"lattice_angstrom": [[6.212, 5.38, 0.0], [-7.765, 2.69, 0.0], [0.777, 0.474, 36.375]], "species": ["Ga", "Ga", "Ga", "Ga", "Ga", "Ga", "Ga", "Ga", "Ni", "Ni", "Ni", "Ni", "Ga", "Ga", "Ga", "Ga", "Ni", "Al", "Al", "Al", "Al", "Al", "Al", "Al", "N", "N", "N", "N", "N", "N", "N", "Al", "Al", "Al", "Al", "Al", "Al", "Al", "N", "N", "N", "N", "N", "N", "N", "Al", "Al", "Al", "Al", "Al", "Al", "Al", "N", "N", "N", "N", "N", "N", "N", "Al", "Al", "Al", "Al", "Al", "Al", "Al", "N", "N", "N", "N", "N", "N", "N", "Al", "Al", "Al", "Al", "Al", "Al", "Al", "N", "N", "N", "N", "N", "N", "N", "Al", "Al", "Al", "Al", "Al", "Al", "Al", "N", "N", "N", "N", "N", "N", "N", "Al", "Al", "Al", "Al", "Al", "Al", "Al", "N", "N", "N", "N", "N", "N", "N", "Al", "Al", "Al", "Al", "Al", "Al", "Al", "N", "N", "N", "N", "N", "N", "N", "Al", "Al", "Al", "Al", "Al", "Al", "Al", "N", "N", "N", "N", "N", "N", "N", "Ga", "Ga", "Ga", "Ga", "Ga", "Ga", "Ga", "Ni", "Ni", "Ni", "Ni", "Ga", "Ga", "Ga", "Ga", "Ni", "Ni", "Ni", "Ni", "Ga", "Ga", "Ga", "Ga", "Ga", "Ga", "Ga", "Ga", "Ni", "Ni", "Ni", "Ni", "Ga", "Ga", "Ga", "Ga", "Ni", "Ni", "Ni", "Ni"], "cartesian_positions_angstrom": [[-1.568, 2.67, -15.382], [-2.304, 6.72, -15.364], [-5.464, 3.983, -15.357], [1.507, 5.412, -15.366], [3.094, 3.598, -14.147], [0.01, 0.883, -13.936], [-3.884, 2.243, -13.933], [-0.778, 4.921, -13.929], [-1.557, 2.69, -12.974], [-2.323, 6.778, -12.906], [-5.396, 3.988, -12.907], [1.504, 5.346, -12.929], [-3.082, 4.471, -12.654], [0.751, 3.108, -12.655], [3.88, 5.863, -12.658], [0.007, 7.152, -12.542], [3.103, 3.587, -11.841], [-1.554, 2.689, -10.445], [0.084, 5.403, -10.329], [-4.721, 2.75, -10.33], [-1.575, 7.986, -10.331], [-3.065, 5.394, -10.192], [1.54, 2.651, -10.189], [3.078, 5.408, -10.186], [-0.01, 3.607, -9.7], [-3.119, 3.571, -9.704], [-1.532, 0.895, -9.699], [3.106, 3.586, -9.631], [-1.503, 6.233, -9.636], [1.568, 6.341, -9.638], [-6.275, 3.566, -9.638], [-0.015, 3.598, -7.786], [-3.108, 3.57, -7.788], [-1.537, 0.904, -7.785], [-1.534, 6.268, -7.744], [-6.229, 3.575, -7.745], [1.551, 6.298, -7.744], [3.106, 3.587, -7.725], [-1.554, 2.691, -7.181], [-3.102, 5.369, -7.181], [3.113, 5.389, -7.181], [1.541, 2.692, -7.181], [0.013, 5.377, -7.16], [-4.662, 2.704, -7.16], [6.203, 5.371, -7.159], [-4.658, 2.696, -5.265], [-3.103, 5.374, -5.273], [-1.553, 2.69, -5.277], [0.004, 5.377, -5.264], [-0.005, -0.001, -5.264], [1.546, 2.691, -5.273], [3.11, 5.386, -5.273], [-6.215, 3.588, -4.681], [3.106, 3.587, -4.692], [-3.104, 3.586, -4.679], [-1.553, 6.273, -4.681], [-1.554, 0.9, -4.679], [-0.002, 3.585, -4.68], [1.556, 6.278, -4.682], [-6.212, 3.586, -2.781], [3.106, 3.586, -2.781], [-3.106, 3.586, -2.781], [-1.553, 6.276, -2.781], [-1.553, 0.897, -2.781], [0.0, 3.586, -2.781], [1.553, 6.276, -2.781], [-4.659, 2.69, -2.193], [-3.106, 5.38, -2.193], [-1.553, 2.69, -2.193], [0.0, 5.38, -2.193], [0.0, 0.0, -2.193], [1.553, 2.69, -2.193], [3.106, 5.38, -2.193], [-4.659, 2.69, -0.294], [-3.106, 5.38, -0.294], [-1.553, 2.69, -0.294], [0.0, 5.38, -0.294], [0.0, 0.0, -0.294], [1.553, 2.69, -0.294], [3.106, 5.38, -0.294], [-6.212, 3.586, 0.294], [3.106, 3.586, 0.294], [-3.106, 3.586, 0.294], [-1.553, 6.276, 0.294], [-1.553, 0.897, 0.294], [0.0, 3.586, 0.294], [1.553, 6.276, 0.294], [-6.212, 3.586, 2.193], [3.106, 3.586, 2.193], [-3.106, 3.586, 2.193], [-1.553, 6.276, 2.193], [-1.553, 0.897, 2.193], [0.0, 3.586, 2.193], [1.553, 6.276, 2.193], [-4.659, 2.69, 2.781], [-3.106, 5.38, 2.781], [-1.553, 2.69, 2.781], [0.0, 5.38, 2.781], [0.0, 0.0, 2.781], [1.553, 2.69, 2.781], [3.106, 5.38, 2.781], [-4.657, 2.689, 4.68], [-3.107, 5.379, 4.679], [-1.552, 2.688, 4.681], [0.001, 5.378, 4.695], [0.0, -0.002, 4.68], [1.553, 2.686, 4.68], [3.107, 5.378, 4.681], [-6.21, 3.583, 5.27], [3.106, 3.583, 5.27], [-3.105, 3.586, 5.27], [-1.561, 6.278, 5.272], [-1.552, 0.895, 5.268], [0.002, 3.576, 5.271], [1.561, 6.28, 5.272], [-1.551, 0.893, 7.167], [1.568, 6.282, 7.177], [0.002, 3.567, 7.176], [-1.568, 6.278, 7.176], [3.11, 3.577, 7.17], [-6.207, 3.586, 7.17], [-3.11, 3.584, 7.171], [0.0, 5.376, 7.683], [3.121, 5.366, 7.762], [0.003, 0.01, 7.767], [-1.566, 2.68, 7.766], [-3.116, 5.364, 7.784], [-4.661, 2.703, 7.778], [1.57, 2.681, 7.776], [0.002, 5.375, 9.548], [3.128, 5.374, 9.669], [-0.007, 0.011, 9.675], [-1.564, 2.672, 9.675], [-3.122, 5.354, 9.702], [-4.664, 2.708, 9.692], [1.579, 2.682, 9.689], [-1.553, 6.26, 10.126], [1.551, 6.276, 10.107], [0.009, 3.585, 10.113], [-1.55, 0.893, 10.286], [-3.103, 3.556, 10.334], [-6.232, 3.591, 10.321], [3.124, 3.598, 10.326], [-1.258, 6.131, 12.048], [0.038, 3.89, 12.04], [1.29, 6.11, 12.035], [-1.564, 0.908, 12.297], [-3.063, 3.404, 12.377], [-6.348, 3.614, 12.353], [3.162, 3.727, 12.363], [2.69, 5.726, 13.726], [-1.624, 7.565, 13.715], [-1.072, 2.928, 13.719], [-4.659, 4.498, 13.753], [1.442, 3.553, 14.425], [-5.341, 2.173, 14.391], [-2.303, 5.072, 14.366], [-1.547, 0.926, 14.997], [0.013, 5.389, 15.172], [3.868, 4.01, 15.164], [-3.124, 2.766, 15.182], [0.824, 1.34, 15.178], [-0.772, 3.231, 16.166], [-4.661, 4.493, 16.171], [2.278, 5.816, 16.163], [-1.5, 7.137, 16.154], [-0.019, 5.398, 17.568], [3.871, 4.024, 17.528], [-3.145, 2.703, 17.556], [0.767, 1.374, 17.555], [-0.778, 3.148, 18.594], [-4.672, 4.506, 18.6], [2.305, 5.846, 18.587], [-1.561, 7.181, 18.581], [-2.328, 4.938, 19.288], [1.539, 3.606, 19.3], [-5.45, 2.267, 19.275], [-1.559, 0.907, 19.272], [-0.001, 5.415, 19.957], [3.882, 4.045, 19.895], [-3.117, 2.697, 19.951], [0.77, 1.358, 19.952]]}}, {"contact_face": "(10-10)", "contact_strains_percent": [0.3, -3.9], "area_angstrom2": 75.2, "formula": "Al81Ga44N81Ni28", "electron_barrier_eV": 2.65, "hole_barrier_eV": 2.96, "interface_energy_J_per_m2": 2.36, "rough_electron_barrier_at_the_opposite_face_eV": 2.67, "k_mesh": [4, 4, 1], "largest_force_eV_per_angstrom": 0.073, "relaxation_settled": true, "thickest_mixed_layer_angstrom": 0.0, "contact_atoms": 72, "contact_atoms_over_3.6_angstrom_from_the_semiconductors": 51, "structure_from_the_learned_potential": {"lattice_angstrom": [[9.318, 0.0, 0.0], [4.659, 8.069, 0.0], [-1.416, -3.055, 36.241]], "species": ["Ga", "Ga", "Ga", "Ga", "Ni", "Ni", "Ni", "Ni", "Ga", "Ga", "Ga", "Ga", "Ga", "Ni", "Ga", "Ga", "Ga", "Ni", "Ni", "Ni", "Al", "Al", "Al", "Al", "Al", "Al", "Al", "Al", "Al", "N", "N", "N", "N", "N", "N", "N", "N", "N", "Al", "Al", "Al", "Al", "Al", "Al", "Al", "Al", "Al", "N", "N", "N", "N", "N", "N", "N", "N", "N", "Al", "Al", "Al", "Al", "Al", "Al", "Al", "Al", "Al", "N", "N", "N", "N", "N", "N", "N", "N", "N", "Al", "Al", "Al", "Al", "Al", "Al", "Al", "Al", "Al", "N", "N", "N", "N", "N", "N", "N", "N", "N", "Al", "Al", "Al", "Al", "Al", "Al", "Al", "Al", "Al", "N", "N", "N", "N", "N", "N", "N", "N", "N", "Al", "Al", "Al", "Al", "Al", "Al", "Al", "Al", "Al", "N", "N", "N", "N", "N", "N", "N", "N", "N", "Al", "Al", "Al", "Al", "Al", "Al", "Al", "Al", "Al", "N", "N", "N", "N", "N", "N", "N", "N", "N", "Al", "Al", "Al", "Al", "Al", "Al", "Al", "Al", "Al", "N", "N", "N", "N", "N", "N", "N", "N", "N", "Al", "Al", "Al", "Al", "Al", "Al", "Al", "Al", "Al", "N", "N", "N", "N", "N", "N", "N", "N", "N", "Ga", "Ga", "Ga", "Ga", "Ga", "Ga", "Ga", "Ga", "Ni", "Ni", "Ni", "Ni", "Ni", "Ni", "Ni", "Ni", "Ga", "Ga", "Ga", "Ga", "Ga", "Ga", "Ga", "Ga", "Ga", "Ga", "Ga", "Ga", "Ni", "Ni", "Ni", "Ni", "Ni", "Ni", "Ni", "Ni", "Ga", "Ga", "Ga", "Ga", "Ga", "Ga", "Ga", "Ga", "Ga", "Ga", "Ga", "Ga", "Ni", "Ni", "Ni", "Ni"], "cartesian_positions_angstrom": [[5.044, 3.356, -14.995], [7.367, 7.367, -14.995], [8.507, 1.334, -14.947], [10.838, 5.376, -14.933], [3.876, 1.325, -14.938], [12.026, 7.383, -14.889], [6.202, 5.377, -14.869], [9.684, 3.357, -14.851], [2.454, 2.943, -13.658], [5.963, 0.901, -13.673], [8.36, 5.011, -13.589], [4.828, 7.103, -13.573], [3.341, 0.421, -12.777], [4.518, 2.458, -12.743], [5.656, 4.445, -12.672], [11.544, 6.424, -12.655], [9.109, 2.434, -12.659], [6.846, 6.469, -12.527], [10.384, 4.417, -12.474], [7.919, 0.439, -12.448], [9.276, 0.01, -10.341], [4.672, 2.699, -10.336], [10.841, 2.764, -10.309], [9.37, 5.341, -10.287], [12.358, 5.372, -10.226], [6.225, 5.404, -10.242], [7.754, 8.041, -10.247], [6.272, 0.006, -10.235], [7.787, 2.652, -10.144], [1.531, 0.922, -9.761], [4.631, 6.277, -9.716], [4.683, 0.884, -9.721], [3.11, 3.58, -9.693], [6.232, 3.584, -9.682], [7.813, 6.248, -9.678], [10.851, 6.302, -9.61], [9.302, 3.586, -9.589], [7.775, 0.89, -9.571], [1.542, 0.905, -7.791], [4.668, 0.898, -7.775], [4.652, 6.282, -7.768], [3.108, 3.579, -7.76], [6.211, 3.584, -7.748], [7.78, 6.268, -7.746], [10.862, 6.283, -7.708], [9.318, 3.59, -7.694], [7.768, 0.891, -7.677], [3.102, 0.006, -7.221], [6.209, 5.383, -7.203], [4.66, 2.686, -7.193], [3.109, 5.375, -7.188], [1.56, 2.682, -7.181], [4.674, 8.064, -7.176], [6.203, 0.004, -7.153], [7.758, 2.693, -7.154], [9.317, 5.381, -7.147], [0.01, -0.004, -5.262], [10.877, 2.685, -5.265], [12.428, 5.377, -5.268], [7.763, 8.073, -5.285], [4.658, 2.688, -5.273], [6.21, 5.382, -5.275], [10.865, 8.07, -5.25], [7.762, 2.693, -5.248], [9.317, 5.382, -5.247], [7.768, 0.894, -4.69], [9.321, 3.583, -4.686], [10.875, 6.274, -4.685], [1.557, 0.895, -4.688], [3.107, 3.585, -4.691], [4.66, 6.273, -4.69], [4.652, 0.897, -4.689], [6.207, 3.59, -4.69], [7.76, 6.281, -4.693], [7.765, 0.897, -2.781], [9.318, 3.586, -2.781], [10.871, 6.276, -2.781], [1.553, 0.897, -2.781], [3.106, 3.586, -2.781], [4.659, 6.276, -2.781], [4.659, 0.897, -2.781], [6.212, 3.586, -2.781], [7.765, 6.276, -2.781], [0.0, 0.0, -2.193], [10.871, 2.69, -2.193], [12.424, 5.38, -2.193], [7.765, 8.069, -2.193], [4.659, 2.69, -2.193], [6.212, 5.38, -2.193], [10.871, 8.069, -2.193], [7.765, 2.69, -2.193], [9.318, 5.38, -2.193], [0.0, 0.0, -0.294], [10.871, 2.69, -0.294], [12.424, 5.38, -0.294], [7.765, 8.069, -0.294], [4.659, 2.69, -0.294], [6.212, 5.38, -0.294], [10.871, 8.069, -0.294], [7.765, 2.69, -0.294], [9.318, 5.38, -0.294], [7.765, 0.897, 0.294], [9.318, 3.586, 0.294], [10.871, 6.276, 0.294], [1.553, 0.897, 0.294], [3.106, 3.586, 0.294], [4.659, 6.276, 0.294], [4.659, 0.897, 0.294], [6.212, 3.586, 0.294], [7.765, 6.276, 0.294], [7.765, 0.897, 2.193], [9.318, 3.586, 2.193], [10.871, 6.276, 2.193], [1.553, 0.897, 2.193], [3.106, 3.586, 2.193], [4.659, 6.276, 2.193], [4.659, 0.897, 2.193], [6.212, 3.586, 2.193], [7.765, 6.276, 2.193], [0.0, 0.0, 2.781], [10.871, 2.69, 2.781], [12.424, 5.38, 2.781], [7.765, 8.069, 2.781], [4.659, 2.69, 2.781], [6.212, 5.38, 2.781], [10.871, 8.069, 2.781], [7.765, 2.69, 2.781], [9.318, 5.38, 2.781], [0.002, 0.0, 4.676], [10.873, 2.692, 4.673], [12.426, 5.377, 4.672], [7.765, 8.07, 4.677], [4.656, 2.691, 4.676], [6.212, 5.381, 4.676], [10.874, 8.069, 4.677], [7.767, 2.689, 4.674], [9.32, 5.378, 4.678], [7.768, 0.897, 5.279], [9.321, 3.581, 5.28], [10.878, 6.272, 5.276], [1.552, 0.902, 5.276], [3.102, 3.589, 5.295], [4.654, 6.275, 5.283], [4.66, 0.898, 5.273], [6.212, 3.585, 5.271], [7.765, 6.274, 5.275], [6.208, 3.586, 7.153], [4.657, 0.899, 7.158], [10.885, 6.264, 7.162], [1.554, 0.91, 7.165], [7.764, 6.276, 7.165], [7.772, 0.896, 7.167], [9.328, 3.579, 7.17], [4.651, 6.276, 7.174], [3.094, 3.591, 7.193], [10.873, 8.059, 7.748], [3.102, 0.007, 7.745], [9.328, 5.373, 7.749], [6.201, 5.372, 7.764], [0.011, 0.002, 7.777], [4.656, 2.698, 7.775], [7.762, 2.696, 7.776], [1.551, 2.689, 7.834], [3.113, 5.378, 7.839], [10.867, 8.038, 9.612], [9.329, 5.37, 9.62], [6.201, 5.383, 9.637], [3.074, 0.018, 9.628], [4.64, 2.699, 9.647], [0.059, 0.015, 9.661], [7.772, 2.71, 9.651], [1.549, 2.665, 9.763], [3.118, 5.378, 9.757], [7.759, 6.274, 10.13], [7.765, 0.886, 10.166], [4.668, 0.896, 10.169], [6.198, 3.588, 10.264], [9.303, 3.603, 10.295], [4.686, 6.304, 10.311], [10.864, 6.268, 10.287], [1.576, 0.88, 10.346], [3.111, 3.571, 10.361], [7.739, 0.806, 12.032], [7.877, 6.36, 12.076], [4.506, 0.84, 12.085], [6.139, 3.542, 12.202], [5.013, 6.596, 12.25], [9.114, 3.908, 12.258], [10.492, 6.277, 12.249], [3.108, 3.389, 12.348], [1.977, 0.512, 12.339], [7.782, 2.458, 13.592], [4.55, 4.788, 13.646], [6.166, 0.158, 13.605], [8.872, 0.102, 13.909], [10.864, 4.387, 13.917], [6.689, 6.526, 14.067], [4.914, 2.343, 13.966], [10.176, 2.087, 13.959], [12.119, 6.341, 14.369], [3.535, 0.335, 14.369], [6.676, 4.235, 14.636], [6.71, 1.57, 15.471], [9.181, 5.911, 15.207], [5.696, 7.888, 15.643], [3.363, 3.743, 15.423], [10.081, 3.441, 16.415], [12.435, 7.46, 16.744], [4.218, 1.428, 16.706], [6.551, 5.484, 16.831], [8.906, 1.442, 16.495], [11.257, 5.438, 16.512], [7.806, 7.432, 16.57], [5.431, 3.429, 16.603], [8.875, 5.326, 17.717], [6.525, 1.295, 17.818], [3.024, 3.312, 17.798], [5.352, 7.352, 17.909], [7.734, 3.286, 17.749], [10.025, 7.333, 17.791], [1.801, 1.346, 17.847], [4.165, 5.324, 17.84], [5.098, 2.874, 18.993], [7.478, 6.931, 18.971], [8.593, 0.878, 18.994], [10.9, 4.847, 18.938], [8.353, 4.452, 20.102], [6.026, 0.422, 20.178], [2.52, 2.448, 20.208], [4.841, 6.475, 20.206], [7.186, 2.434, 20.152], [9.534, 6.458, 20.133], [1.353, 0.425, 20.161], [3.669, 4.459, 20.167]]}, "structure_relaxed_in_r2scan": {"lattice_angstrom": [[9.318, 0.0, 0.0], [4.659, 8.069, 0.0], [-1.453, -3.112, 36.224]], "species": ["Ga", "Ga", "Ga", "Ga", "Ni", "Ni", "Ni", "Ni", "Ga", "Ga", "Ga", "Ga", "Ga", "Ni", "Ga", "Ga", "Ga", "Ni", "Ni", "Ni", "Al", "Al", "Al", "Al", "Al", "Al", "Al", "Al", "Al", "N", "N", "N", "N", "N", "N", "N", "N", "N", "Al", "Al", "Al", "Al", "Al", "Al", "Al", "Al", "Al", "N", "N", "N", "N", "N", "N", "N", "N", "N", "Al", "Al", "Al", "Al", "Al", "Al", "Al", "Al", "Al", "N", "N", "N", "N", "N", "N", "N", "N", "N", "Al", "Al", "Al", "Al", "Al", "Al", "Al", "Al", "Al", "N", "N", "N", "N", "N", "N", "N", "N", "N", "Al", "Al", "Al", "Al", "Al", "Al", "Al", "Al", "Al", "N", "N", "N", "N", "N", "N", "N", "N", "N", "Al", "Al", "Al", "Al", "Al", "Al", "Al", "Al", "Al", "N", "N", "N", "N", "N", "N", "N", "N", "N", "Al", "Al", "Al", "Al", "Al", "Al", "Al", "Al", "Al", "N", "N", "N", "N", "N", "N", "N", "N", "N", "Al", "Al", "Al", "Al", "Al", "Al", "Al", "Al", "Al", "N", "N", "N", "N", "N", "N", "N", "N", "N", "Al", "Al", "Al", "Al", "Al", "Al", "Al", "Al", "Al", "N", "N", "N", "N", "N", "N", "N", "N", "N", "Ga", "Ga", "Ga", "Ga", "Ga", "Ga", "Ga", "Ga", "Ni", "Ni", "Ni", "Ni", "Ni", "Ni", "Ni", "Ni", "Ga", "Ga", "Ga", "Ga", "Ga", "Ga", "Ga", "Ga", "Ga", "Ga", "Ga", "Ga", "Ni", "Ni", "Ni", "Ni", "Ni", "Ni", "Ni", "Ni", "Ga", "Ga", "Ga", "Ga", "Ga", "Ga", "Ga", "Ga", "Ga", "Ga", "Ga", "Ga", "Ni", "Ni", "Ni", "Ni"], "cartesian_positions_angstrom": [[5.104, 3.398, -15.005], [7.444, 7.402, -14.994], [8.562, 1.383, -14.926], [10.916, 5.407, -14.929], [3.935, 1.354, -14.932], [12.089, 7.416, -14.9], [6.272, 5.412, -14.871], [9.74, 3.39, -14.846], [2.496, 2.992, -13.659], [6.045, 0.972, -13.685], [8.457, 5.091, -13.616], [4.907, 7.199, -13.6], [3.379, 0.458, -12.76], [4.553, 2.498, -12.756], [5.673, 4.491, -12.688], [11.598, 6.488, -12.646], [9.175, 2.489, -12.625], [6.898, 6.495, -12.55], [10.444, 4.471, -12.444], [7.983, 0.493, -12.451], [9.262, 0.008, -10.356], [4.666, 2.691, -10.365], [10.834, 2.772, -10.328], [9.37, 5.331, -10.289], [12.339, 5.365, -10.266], [6.225, 5.408, -10.282], [7.749, 8.04, -10.268], [6.276, -0.006, -10.245], [7.796, 2.641, -10.155], [1.528, 0.922, -9.759], [4.624, 6.268, -9.723], [4.683, 0.877, -9.716], [3.11, 3.577, -9.689], [6.237, 3.578, -9.699], [7.808, 6.25, -9.669], [10.846, 6.297, -9.6], [9.296, 3.582, -9.575], [7.765, 0.889, -9.56], [1.538, 0.904, -7.816], [4.665, 0.893, -7.792], [4.646, 6.275, -7.796], [3.106, 3.578, -7.78], [6.211, 3.581, -7.777], [7.775, 6.265, -7.764], [10.857, 6.28, -7.719], [9.314, 3.587, -7.701], [7.762, 0.887, -7.689], [3.097, 0.005, -7.212], [6.203, 5.379, -7.198], [4.659, 2.684, -7.19], [3.105, 5.373, -7.178], [1.558, 2.68, -7.172], [4.671, 8.059, -7.174], [6.198, 0.001, -7.141], [7.753, 2.691, -7.143], [9.312, 5.38, -7.135], [0.008, -0.007, -5.271], [10.875, 2.682, -5.271], [12.425, 5.375, -5.273], [7.759, 8.072, -5.292], [4.656, 2.687, -5.282], [6.206, 5.379, -5.284], [10.862, 8.069, -5.253], [7.757, 2.691, -5.253], [9.313, 5.381, -5.25], [7.767, 0.892, -4.681], [9.319, 3.582, -4.678], [10.872, 6.273, -4.676], [1.554, 0.893, -4.681], [3.107, 3.584, -4.684], [4.658, 6.272, -4.683], [4.65, 0.897, -4.682], [6.204, 3.589, -4.682], [7.756, 6.281, -4.686], [7.765, 0.897, -2.781], [9.318, 3.586, -2.781], [10.871, 6.276, -2.781], [1.553, 0.897, -2.781], [3.106, 3.586, -2.781], [4.659, 6.276, -2.781], [4.659, 0.897, -2.781], [6.212, 3.586, -2.781], [7.765, 6.276, -2.781], [0.0, 0.0, -2.193], [10.871, 2.69, -2.193], [12.424, 5.38, -2.193], [7.765, 8.069, -2.193], [4.659, 2.69, -2.193], [6.212, 5.38, -2.193], [10.871, 8.069, -2.193], [7.765, 2.69, -2.193], [9.318, 5.38, -2.193], [0.0, 0.0, -0.294], [10.871, 2.69, -0.294], [12.424, 5.38, -0.294], [7.765, 8.069, -0.294], [4.659, 2.69, -0.294], [6.212, 5.38, -0.294], [10.871, 8.069, -0.294], [7.765, 2.69, -0.294], [9.318, 5.38, -0.294], [7.765, 0.897, 0.294], [9.318, 3.586, 0.294], [10.871, 6.276, 0.294], [1.553, 0.897, 0.294], [3.106, 3.586, 0.294], [4.659, 6.276, 0.294], [4.659, 0.897, 0.294], [6.212, 3.586, 0.294], [7.765, 6.276, 0.294], [7.765, 0.897, 2.193], [9.318, 3.586, 2.193], [10.871, 6.276, 2.193], [1.553, 0.897, 2.193], [3.106, 3.586, 2.193], [4.659, 6.276, 2.193], [4.659, 0.897, 2.193], [6.212, 3.586, 2.193], [7.765, 6.276, 2.193], [0.0, 0.0, 2.781], [10.871, 2.69, 2.781], [12.424, 5.38, 2.781], [7.765, 8.069, 2.781], [4.659, 2.69, 2.781], [6.212, 5.38, 2.781], [10.871, 8.069, 2.781], [7.765, 2.69, 2.781], [9.318, 5.38, 2.781], [-0.002, 0.003, 4.681], [10.87, 2.694, 4.678], [12.424, 5.379, 4.677], [7.762, 8.072, 4.683], [4.654, 2.693, 4.681], [6.209, 5.383, 4.681], [10.872, 8.07, 4.682], [7.764, 2.691, 4.679], [9.317, 5.38, 4.684], [7.765, 0.901, 5.272], [9.317, 3.584, 5.272], [10.877, 6.274, 5.269], [1.549, 0.904, 5.266], [3.101, 3.591, 5.283], [4.652, 6.278, 5.275], [4.66, 0.901, 5.263], [6.21, 3.588, 5.264], [7.762, 6.276, 5.267], [6.205, 3.591, 7.157], [4.655, 0.901, 7.16], [10.884, 6.266, 7.168], [1.549, 0.914, 7.166], [7.76, 6.281, 7.17], [7.766, 0.902, 7.173], [9.323, 3.582, 7.173], [4.646, 6.279, 7.176], [3.092, 3.595, 7.192], [10.869, 8.061, 7.734], [3.098, 0.013, 7.721], [9.324, 5.378, 7.732], [6.196, 5.378, 7.748], [0.004, 0.006, 7.761], [4.654, 2.7, 7.753], [7.757, 2.701, 7.764], [1.548, 2.694, 7.804], [3.112, 5.38, 7.823], [10.86, 8.039, 9.617], [9.326, 5.371, 9.619], [6.193, 5.395, 9.638], [3.066, 0.025, 9.617], [4.634, 2.702, 9.642], [0.043, 0.027, 9.662], [7.766, 2.718, 9.663], [1.539, 2.67, 9.749], [3.112, 5.372, 9.768], [7.756, 6.284, 10.096], [7.752, 0.896, 10.158], [4.66, 0.9, 10.132], [6.188, 3.6, 10.242], [9.303, 3.607, 10.271], [4.676, 6.317, 10.294], [10.862, 6.267, 10.26], [1.568, 0.887, 10.3], [3.103, 3.563, 10.33], [7.7, 0.809, 12.039], [7.884, 6.382, 12.053], [4.478, 0.82, 12.056], [6.128, 3.555, 12.186], [5.01, 6.654, 12.225], [9.113, 3.978, 12.257], [10.483, 6.239, 12.24], [3.052, 3.235, 12.33], [2.027, 0.604, 12.366], [7.783, 2.508, 13.561], [4.467, 4.799, 13.578], [6.1, 0.124, 13.585], [8.859, 0.142, 13.895], [10.95, 4.386, 13.89], [6.614, 6.518, 13.976], [4.895, 2.346, 13.921], [10.141, 2.134, 13.985], [12.111, 6.372, 14.39], [3.594, 0.261, 14.391], [6.599, 4.242, 14.619], [6.725, 1.539, 15.42], [9.272, 5.94, 15.261], [5.69, 7.826, 15.624], [3.386, 3.708, 15.434], [10.137, 3.414, 16.465], [12.454, 7.448, 16.78], [4.254, 1.393, 16.731], [6.6, 5.437, 16.86], [8.926, 1.429, 16.422], [11.325, 5.402, 16.532], [7.807, 7.412, 16.585], [5.455, 3.398, 16.583], [8.907, 5.294, 17.686], [6.554, 1.27, 17.777], [3.05, 3.275, 17.822], [5.383, 7.318, 17.904], [7.784, 3.243, 17.753], [10.051, 7.304, 17.813], [1.825, 1.309, 17.823], [4.2, 5.287, 17.834], [5.14, 2.859, 18.982], [7.503, 6.908, 18.976], [8.618, 0.85, 18.98], [10.926, 4.832, 18.94], [8.391, 4.416, 20.081], [6.056, 0.401, 20.157], [2.555, 2.413, 20.178], [4.861, 6.443, 20.188], [7.213, 2.409, 20.124], [9.546, 6.44, 20.128], [1.363, 0.398, 20.166], [3.691, 4.438, 20.159]]}}], "notes_on_the_results": {"notes": ["the search could add or remove atoms at the chemical potentials given, as if from a reservoir, and the interface energy includes what that gained; had the two crystals been their only source, with pure elements left over, the same cells would give 2.43 J/m², or less if those elements reacted in turn"]}, "run_times": ["structure search with the learned potential PET-MAD, 2 runs (182 to 234 atoms): 1,005 to 1,013 s each on 16 vCPUs (AMD EPYC, Intel Xeon).", "r²SCAN relaxation in our DFT code, 2 runs (182 to 234 atoms): 250 to 580 s each on 16 vCPUs (Intel Xeon).", "r²SCAN single point in our DFT code (182 atoms): 1,125 s on 16 vCPUs (Intel Xeon).", "r²SCAN single point in our DFT code (234 atoms): 230 s on 16 vCPUs (AMD EPYC)."]}